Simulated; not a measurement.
{"formula": "Ba2InSbSe5", "space_group": "Cmc2_1", "property": "point defect", "of": {"defect": "Sb vacancy"}, "method": {"name": "HSE06 supercell at one k-point, with the atoms held where r²SCAN+rVV10 left them after a search in PBEsol, and corrected for its size", "program": "VASP 6.6.1, with our DFT code for the band gap and the permittivities, and pydefect 0.10.1 for the correction"}, "notes": ["The remaining notes are on the crystal's structure and ground state.", "Without spin–orbit coupling, a narrow gap in r²SCAN+rVV10 of a compound of Sb, Te, Hg or Tl can be too wide as well as too narrow."], "caution": "Some of these results are doubtful; see the notes after them.", "values": {"host_band_gap_eV": 1.48, "stable_charges": null, "transition_levels": [{"charges": "+1/-3", "above_valence_band_eV": null, "below_conduction_band_eV": null}]}, "structure": {"cell": {"a": 4.304, "b": 19.022, "c": 13.157}, "sites": [["Ba", "4a", 0, 0.1134, 0], ["Ba", "4a", 0, 0.1297, 0.3788], ["In", "4a", 0, 0.4393, 0.2418], ["Sb", "4a", 0, 0.218, 0.6658], ["Se", "4a", 0, 0.0439, 0.6306], ["Se", "4a", 0, 0.2836, 0.0252], ["Se", "4a", 0, 0.3104, 0.3213], ["Se", "4a", 0, 0.3545, 0.687], ["Se", "4a", 0, 0.4963, 0.9121]], "relaxed_in": "r²SCAN+rVV10", "starting_structure": "a measured one from the Crystallography Open Database"}, "ground_state": {"method": "r²SCAN+rVV10", "program": "our DFT code", "energy_above_hull_meV_per_atom": 0, "magnetic_order": "none"}, "notes_on_the_results": {"notes": ["By its imaginary polar vibration the perfect crystal would distort at 0 K, and these numbers are for the undistorted form.", "Charges from +1 to −3 were calculated, in a supercell of 54 atoms whose images lie 11.5 Å apart. There, at one mean-value k-point, away from Γ, VASP relaxed 34 defect structures with PBEsol, and then, with r²SCAN+rVV10, the best at each charge that the defect held. A relaxation stops, often at its first step in the second functional, once it is predicted to gain under 4 meV more in the first or 8 meV in the second, and that gain is counted. One that runs out of steps may have up to 50 meV left. The size correction (after Kumagai and Oba) uses a static permittivity taken as 15 to over 200 by axis. In our DFT code's perturbation theory with r²SCAN a polar vibration is imaginary, at 38i cm⁻¹, so the crystal has no static permittivity of its own, and that vibration is taken as real and very soft.", "VASP then ran HSE06 on four of the defect's structures and on the perfect cell, with the atoms held. Those are the states that were stable in r²SCAN or might become so, and the hybrid hasn't tested any other charge. The valence-band top is the perfect cell's highest level, moved by r²SCAN's step from its k-point to the true top, and the gap of 1.5 eV is HSE06's by our DFT code. These values leave out spin–orbit coupling, which narrows the ground state's gap by 0.03 eV.", "As the Fermi level rises through the gap, the defect's charge seems to go from +1 to −3. (+1/−3) isn't settled: at a charge of −2, the search for a trapped hole found only one that has at most a quarter of its orbital on any one atom, and whose depth this method can't give. Such a carrier can still be a small polaron that one atom shares with its neighbours. By r²SCAN or r²SCAN+rVV10, with the self-interaction taken out, most that we examined had over two thirds of their orbital on seven atoms. Whatever that state's energy, the charges −1 and −3 cross 0.42 eV above the valence-band top and 1.06 eV below the conduction-band bottom. The charge of +1 may not be stable at all, since the state at a charge of −2 may lie lower.", "Counting from the valence-band top, the study from r²SCAN+rVV10's energies, in the same gap, has (+1/−3) unsettled at 0.40 eV. Not all of that study's levels are settled.", "At a charge of −3, one In atom nearby moves 1.0 Å towards the site, and then has 4 Se at 2.57 to 2.66 Å. At a charge of +1, one Se atom nearby moves 2.6 Å, into the empty site, and then has 3 Se at 2.43 to 2.86 Å.", "At a charge of +1 at least one starting structure didn't settle, or rearranged the whole cell, and is left out. At a charge of −1 or above, the vacancy's holes can bond the anions around it in many ways. So further starting structures brought those anions together, or moved one towards the empty site. The most promising new structures, if any, were also relaxed in r²SCAN+rVV10, and count where it finds them clearly lower. A still lower one isn't ruled out.", "These further numbers aren't settled. By HSE06's own states, at +1, 0, −1 and −3, (+1/−3) lies 0.50 eV above the valence-band top.", "No charge more positive than +1 was calculated, though one was stable low in the gap for most such vacancies that we took further, so a level may be missing. At a charge of +1 it has in effect become Se on Sb's site beside a vacancy of Se. No barrier to that change was calculated, so a plain vacancy may persist, with other levels. Only the nearest neighbours are listed, so longer bonds may be left out."], "on_the_method": {"known_error": "This sort of defect wasn't checked systematically, but donors' levels deeper than 0.1 eV were 0.3 eV from measured ones on average, and anion vacancies' 0.5 eV."}}, "run_times": {"this_property": ["Our DFT code, r²SCAN single point, 2 runs (18 atoms): 50 s (20 k-points) and 2.4 min (80 k-points) on 4 vCPUs (Intel Xeon).", "Our DFT code, r²SCAN single point with band energies, 2 runs (18 atoms, 20 k-points): 12 s (bands at 21 k-points) and 18 s (bands at 49 k-points) on 16 vCPUs (AMD EPYC).", "Our DFT code, r²SCAN single point with band energies (18 atoms, 20 k-points, bands at 17 k-points): 2.0 min on 4 vCPUs (Intel Xeon).", "Our DFT code, HSE06 single point with band energies (18 atoms, 40 k-points, bands at 2 k-points): 6.8 min on 32 vCPUs (AMD EPYC).", "Our DFT code, r²SCAN single point with band energies (18 atoms, 60 k-points, bands at 4 k-points): 43 s on 4 vCPUs (AMD EPYC).", "Our DFT code, r²SCAN DFPT Γ-point phonons, permittivity and Born charges with their ground state (18 atoms, 40 k-points, further k-points of its own for the field's response): 3.2 min on 16 vCPUs (AMD EPYC).", "Our DFT code, r²SCAN DFPT Γ-point phonons with their ground state (18 atoms, 120 k-points): 3.2 min on 16 vCPUs (AMD EPYC).", "pydefect, finite-size charge corrections, 49 runs: 2 to 11 s each on 4 vCPUs, summing to 3.2 min.", "Its runs, timed or not, include those on the perfect crystal, and the semilocal search for the defect's structures."]}}